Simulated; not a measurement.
{"formula": "CaZn2WN4", "space_group": "Pmn2_1", "property": "lattice thermal conductivity", "of": {"temperature_K": 300}, "method": {"name": "the phonons' Boltzmann equation with three-phonon, four-phonon and isotope scattering, and wave-like tunnelling between branches, on forces from r²SCAN", "program": "The DFT code, phono3py 4.13 and FourPhonon 1.3, with our own scripts for the force constants", "known_error": "In our test of r²SCAN near 300 K on 44 crystals that are bonded in three dimensions, it lay typically 13% above single crystals' measured values and 50% above polycrystals', and one in ten was off by a factor of 2."}, "notes": ["The conductivity is a mean over directions, for the perfect lattice as it is at 0 K, whether or not that survives to this temperature.", "The force constants were fitted to the forces in 86 randomly displaced supercells, with Born charges found by perturbation theory with r²SCAN.", "The strongest bonds set the cubic forces' share, which says little of a loosely held atom.", "The carriers' medians are weighted by the heat that each mode carries, and that of the free path needn't be the product of the other two. These medians follow whichever modes still carry the heat, so more scattering can raise them.", "Branches are counted from the lowest at each wavevector.", "The phonons' mesh has 441 wavevectors, and a listed mode's share of the heat is that of all its equivalent wavevectors together. The modes nearest Γ also stand for the longer waves that the mesh misses, so their shares, and those of the lowest frequencies, depend on the mesh.", "Tunnelling between branches is in the conductivity, and is left out of the shares of the heat and of the medians.", "The crystal is taken as perfectly ordered, and any mixing of its elements on one kind of site, as in a solid solution, would usually lower the conductivity, and greatly if their masses differ widely.", "An element's sites are numbered in the order in which the structure lists them.", "Wavevectors q are in the reciprocal axes of the conventional cell.", "The values leave out spin–orbit coupling.", "The remaining notes are on the crystal's structure and ground state.", "The gap in r²SCAN is typically 20 to 30% too narrow, by our tests."], "values": {"conductivity_W_per_m_K": 10, "conductivity_by_axis_W_per_m_K": {"a": 13, "b": 7.8, "c": 10}, "isotopically_pure_conductivity_W_per_m_K": 10, "conductivity_in_100_nm_grains_W_per_m_K": 5.4, "conductivity_by_axis_within_one_100_nm_grain_W_per_m_K": {"a": 6.4, "b": 4.1, "c": 5.7}, "frequency_below_which_heat_is_carried_in_100_nm_grains_cm-1": {"50%": 73, "90%": 155}, "percent_of_heat_by_the_lowest_three_branches_in_100_nm_grains": 63, "lattice_thermal_diffusivity_mm2_per_s": 4.4, "isochoric_heat_capacity_MJ_per_m3_K": 2.35, "heat_carriers": {"median_free_path_nm": 91, "median_speed_km_per_s": 2.8, "median_lifetime_ps": 28, "percent_of_heat_capacity_that_carries_half_the_heat": 0.7}, "frequency_below_which_heat_is_carried_cm-1": {"50%": 54, "90%": 124}, "percent_of_heat_by_frequency_cm-1": {"0 to 20": 3, "20 to 40": 31, "40 to 60": 24, "60 to 80": 16, "80 to 100": 11, "100 to 120": 5, "120 to 140": 3, "140 to 160": 3, "over 160": 5}, "percent_of_heat_by_branch": {"1": 21, "2": 33, "3": 24, "4": 5, "5": 4, "6": 2, "7 to 48": 11}, "modes_that_carry_the_most_heat": [{"branch": 2, "at": "q = (1/7, 0, 0)", "equivalent_wavevectors": 2, "frequency_cm-1": 21, "speed_km_per_s": 3.1, "lifetime_ps": 280, "percent_of_heat": 3.9}, {"branch": 3, "at": "q = (1/7, 0, 0)", "equivalent_wavevectors": 2, "frequency_cm-1": 39, "speed_km_per_s": 5.7, "lifetime_ps": 75, "percent_of_heat": 3.4}, {"branch": 2, "at": "q = (0, 0, 1/9)", "equivalent_wavevectors": 2, "frequency_cm-1": 21, "speed_km_per_s": 3.0, "lifetime_ps": 240, "percent_of_heat": 3.1}, {"branch": 3, "at": "q = (0, 0, 1/9)", "equivalent_wavevectors": 2, "frequency_cm-1": 42, "speed_km_per_s": 5.8, "lifetime_ps": 57, "percent_of_heat": 2.8}, {"branch": 3, "at": "q = (1/7, 0, 1/9)", "equivalent_wavevectors": 4, "frequency_cm-1": 56, "speed_km_per_s": 5.6, "lifetime_ps": 34, "percent_of_heat": 2.8}, {"branch": 1, "at": "q = (1/7, 0, 0)", "equivalent_wavevectors": 2, "frequency_cm-1": 19, "speed_km_per_s": 2.9, "lifetime_ps": 210, "percent_of_heat": 2.4}, {"branch": 2, "at": "q = (0, 1/7, 0)", "equivalent_wavevectors": 2, "frequency_cm-1": 26, "speed_km_per_s": 3.0, "lifetime_ps": 140, "percent_of_heat": 2.4}, {"branch": 3, "at": "q = (1/7, 1/7, 1/9)", "equivalent_wavevectors": 8, "frequency_cm-1": 71, "speed_km_per_s": 5.2, "lifetime_ps": 17, "percent_of_heat": 2.4}], "heat_capacity_weighted_anharmonic_linewidth_percent_of_frequency": 1.7, "cubic_forces_at_classical_thermal_displacements_percent_of_harmonic": 16, "four_phonon_percent_of_heat_carrying_phonons_scattering": 6, "tunnelling_percent_of_conductivity": 3}, "structure": {"cell": {"a": 7.142, "b": 5.632, "c": 5.36}, "sites": [["Ca", "2a", 0, 0.1861, 0], ["Zn", "4b", 0.2472, 0.3262, 0.4836], ["W", "2a", 0, 0.8096, 0.4788], ["N", "2a", 0, 0.1388, 0.5475], ["N", "2a", 0, 0.7783, 0.1318], ["N", "4b", 0.2107, 0.6621, 0.6099]], "relaxed_in": "r²SCAN", "starting_structure": "a calculated one from the Alexandria database"}, "ground_state": {"method": "r²SCAN", "program": "dft", "energy_above_hull_meV_per_atom": 4, "magnetic_order": "none"}, "notes_on_the_results": {"notes": ["The conductivity would be 6% higher without four-phonon scattering, and unchanged in the relaxation-time approximation.", "Our own correction for the longest sound waves, which phono3py's mesh samples poorly, gives 16% of the conductivity.", "The grains' walls are taken to scatter every phonon. The conductivity in grains includes 0.29 W/(m K) of tunnelling, which was calculated again with the walls' scattering added to the modes' widths. The values by axis within one grain include tunnelling.", "By the fitted force constants, the lowest optical mode at Γ is 104 cm⁻¹, moving the atoms mostly along a, with 44% of its kinetic energy on W, 21% on Ca, 18% on Zn and 17% on N (16% on N3); and the lowest mode of the waves that double the cell, at q = (1/2, 1/2, 0), is 63 cm⁻¹, with 39% of its kinetic energy on W, 24% on Ca, 22% on Zn and 14% on N. A mode can be low because its atoms are heavy, so these shares needn't show which atom is held most loosely.", "A separate calculation of its harmonic spectrum, by frozen waves, found no imaginary mode at its own wavevectors."]}, "run_times": {"this_property": ["Drawing of randomly displaced supercells: 2 s on 4 vCPUs (AMD EPYC).", "r²SCAN single point, 60 runs: from 7 s (80 atoms, 3 k-points) to 28 s (80 atoms, 4 k-points) on 16 vCPUs, summing to 12 min.", "r²SCAN single point, 30 runs: from 17 s (48 atoms, 6 k-points) to 32 s (64 atoms, 4 k-points) on 4 vCPUs (AMD EPYC), summing to 12 min.", "r²SCAN DFPT permittivity and Born charges with their ground state (16 atoms, 48 k-points, further k-points of its own for the field's response): 19 s on 16 vCPUs (AMD EPYC).", "phono3py and FourPhonon, phonon Boltzmann transport with three-phonon scattering and randomly sampled four-phonon processes, after a fit of force constants to given forces (16 atoms, 441 three-phonon q-points): 3.1 min on 16 vCPUs (AMD EPYC).", "Together these used 4.9 vCPU-hours."]}}